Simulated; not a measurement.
{"formula": "CaMgGe2O6", "space_group": "C2/c", "property": "effective masses", "method": {"name": "r²SCAN without spin–orbit coupling or phonons, as the bare bands' conductivity masses, averaged over each edge's carriers at 300 K", "program": "The DFT code and BoltzTraP2 26.3.1"}, "notes": ["A carrier's mass is the harmonic mean over directions.", "The distance to the next band is the least at one k-point, among the states within 0.1 eV of the edge.", "Coordinates of k are in the reciprocal axes of the conventional cell.", "The remaining notes are on the crystal's structure and ground state.", "The gap in r²SCAN is typically 20 to 30% too narrow, by our tests."], "caution": "Some of these results are doubtful; see the notes after them.", "structure": {"cell": {"a": 10.124, "b": 8.948, "c": 5.431, "beta": 105.26}, "sites": [["Ca", "4e", 0, 0.1948, 0.25], ["Mg", "4e", 0, 0.5886, 0.25], ["Ge", "8f", 0.2157, 0.0991, 0.7726], ["O", "8f", 0.1081, 0.4088, 0.1333], ["O", "8f", 0.1356, 0.2633, 0.6591], ["O", "8f", 0.1411, 0.0286, 0.0144]], "relaxed_in": "r²SCAN", "starting_structure": "a calculated one from the Materials Cloud three-dimensional crystals database, as copied in the data set Massive Atomic Diversity"}, "values": {"electron_mass_mₑ": 0.41, "electron_masses_by_direction_mₑ": {"at 7° from c": 0.39, "at 7° from the normal to the bc plane": 0.41, "along b": 0.44}, "electron_density_of_states_mass_mₑ": 0.41, "effective_density_of_conduction_states_at_300_K_per_cm3": 6.5e+18, "conduction_bottom_at": "Γ", "distance_to_the_next_conduction_band_eV": 1.91, "hole_mass_mₑ": 3.4, "hole_masses_by_direction_mₑ": {"at 31° from a": 1.7, "along b": 6.4, "at 31° from the normal to the ab plane": 7.9}, "hole_density_of_states_mass_mₑ": 4.2, "effective_density_of_valence_states_at_300_K_per_cm3": 2.1e+20, "valence_top_at": "zone-boundary point k = (1, 0, 0)", "distance_to_the_next_valence_band_eV": 0.1}, "ground_state": {"method": "r²SCAN", "program": "dft", "energy_above_hull_meV_per_atom": 0, "magnetic_order": "none"}, "notes_on_the_results": {"on_the_method": {"known_error": "We have no test on bands as narrow as its holes', whose masses depend strongly on the functional, and whose real carriers often hop as small polarons, while in our tests the electrons' masses of 12 semiconductors were 8% off HSE06's."}}, "run_times": {"this_property": ["r²SCAN single point with band energies, 5 runs (20 atoms, 48 k-points): from 6 s (bands at 66 k-points) to 41 s (bands at 320 k-points) on 16 vCPUs (AMD EPYC), summing to 2.2 min.", "r²SCAN single point with band energies (20 atoms, 48 k-points, bands at 19 k-points): 11 s on 4 vCPUs (AMD EPYC).", "BoltzTraP2, band interpolation and Boltzmann transport (20 atoms, 5 bands, 538 irreducible k-points): 24 s on 4 vCPUs (Intel Xeon).", "Together these used 37 vCPU-minutes."]}}